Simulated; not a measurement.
{"formula": "MgGaAlSe4", "space_group": "I-4", "property": "relaxed structure and formation energy", "method": {"name": "r²SCAN+rVV10", "program": "dft", "known_error": "On compounds with a large volume per atom in our tests, it missed measured formation enthalpies by 0.06 eV per atom and volumes by 1.7% on average. Its competing phases and elements may have used any of our builds. Put on one zero, their energies agreed within 0.13 meV per atom in nine of ten, but about one magnetic run in fifty ended in another state."}, "notes": ["A learned potential took the relaxation's first steps, and DFT finished it. No distortion of lower symmetry was looked for, except any that an order of spins or orbitals brings, so the crystal may be unstable against one.", "The hull is built from a list of measured and predicted phases of these elements, in the same method. Most of those were relaxed by a learned potential and then loosely by DFT, which in a few left the potential's cell as it was.", "Our list of phases has no other structure of this formula, so none was compared.", "The gap in r²SCAN+rVV10 is typically 20 to 30% too narrow, by our tests."], "values": {"formation_energy_eV_per_atom": -1.037, "energy_above_hull_meV_per_atom": 1, "cohesive_energy_eV_per_atom": 3.81, "band_gap_eV": 2.92, "gap_is_direct": true, "least_direct_gap_eV": 2.92, "density_g_per_cm3": 4.12, "volume_Å3_per_atom": 25.16, "magnetic_order": "none", "dimensions_of_bonding": 3, "is_polar": false, "nearest_neighbours_Å": {"Al–Se": 2.4, "Ga–Se": 2.41, "Mg–Se": 2.57}, "neighbours": {"Mg": "4 Se at 2.57 Å [MgSe₄ tetrahedron]", "Ga": "4 Se at 2.41 Å [GaSe₄ tetrahedron, angles 105 to 118°]", "Al": "4 Se at 2.40 Å [AlSe₄ tetrahedron]", "Se": "1 Al at 2.40 Å, 1 Ga at 2.41 Å and 1 Mg at 2.57 Å"}, "shortest_distances_of_other_pairs_Å": {"Mg–Ga": 3.92, "Ga–Al": 3.92}, "lowest_mixture_of_other_formulas": [{"formula": "MgAl2Se4", "space_group": "I-4", "share_of_atoms": 0.5, "formation_energy_eV_per_atom": -1.151, "structure_is_by_analogy": true}, {"formula": "MgGa2Se4", "space_group": "I-4", "share_of_atoms": 0.5, "formation_energy_eV_per_atom": -0.925, "structure_is_by_analogy": true}], "energy_above_that_mixture_meV_per_atom": 1}, "structure": {"cell": {"a": 5.734, "c": 10.713}, "sites": [["Mg", "2a", 0, 0, 0], ["Ga", "2c", 0, 0.5, 0.25], ["Al", "2b", 0, 0, 0.5], ["Se", "8g", 0.2318, 0.2414, 0.6338]], "relaxed_in": "r²SCAN+rVV10", "before_relaxation": {"source": "a calculated one from the Open Quantum Materials Database", "space_group": "I-4", "cell": {"a": 5.788, "c": 10.893}, "sites": [["Mg", "2a", 0, 0, 0], ["Ga", "2c", 0, 0.5, 0.25], ["Al", "2b", 0, 0, 0.5], ["Se", "8g", 0.2303, 0.2429, 0.6336]]}}, "notes_on_the_results": {"notes": ["Through its 4 Se, Mg shares corners with 4 Ga and 4 Al. Through its 4 Se, Ga shares corners with 4 Mg and 4 Al. Through its 4 Se, Al shares corners with 4 Mg and 4 Ga.", "The formation energy is relative to hcp Mg, α-Ga, fcc Al and trigonal Se.", "No moments survive from a start with parallel spins.", "The band gap is direct, at Γ."]}, "run_times": {"relaxation_and_ground_state": ["The learned potential PET-MAD, first guess at the structure, which DFT may not use (7 atoms): 12 s on 4 vCPUs (Intel Xeon).", "r²SCAN+rVV10 single point, 2 runs (7 atoms): 15 s (4×4×4 k-mesh, spin-polarised) and 15 s (245 k-points) on 4 vCPUs (AMD EPYC).", "r²SCAN+rVV10 relaxation (7 atoms, 4×4×4 k-mesh, 5 steps): 16 s on 4 vCPUs (AMD EPYC).", "r²SCAN+rVV10 single point with band energies, 2 runs (7 atoms, 4×4×4 k-mesh): 13 s (bands at 3 k-points) and 23 s (bands at 62 k-points) on 4 vCPUs (AMD EPYC).", "Together these used 6.3 vCPU-minutes."]}}